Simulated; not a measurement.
{"formula": "ScZr3Ru4", "space_group": "R-3m", "property": "electric field gradients and quadrupole couplings", "method": {"name": "r²SCAN", "program": "dft", "known_error": "In our tests on 74 crystals, 83 quadrupole couplings of various elements lay typically 10% from the measured ones, and within 25% four times in five, though small ones can be far off."}, "notes": ["The gradients are for atoms at rest. Vzz is the tensor's principal value of largest size. A coupling is the size of eQVzz/h, for the isotope's tabulated quadrupole moment Q (Stone, IAEA, INDC(NDS)-0833, 2021). A site's number counts its element's sites in the structure's order."], "caution": "Some of these results are doubtful; see the notes after them.", "structure": {"cell": {"a": 4.591, "c": 22.471}, "sites": [["Sc", "3a", 0, 0, 0], ["Zr", "3b", 0, 0, 0.5], ["Zr", "6c", 0, 0, 0.2518], ["Ru", "6c", 0, 0, 0.1258], ["Ru", "6c", 0, 0, 0.3759]], "relaxed_in": "r²SCAN", "starting_structure": "a guess, made by putting other elements into another crystal's structure, and relaxing or resizing it with learned potentials"}, "values": {"sites": {"Sc": {"Vzz_1e21_V_per_m2": 0.07, "asymmetry": 0.0, "Vzz_axis": "along c (towards a neighbouring Ru)", "isotope": "45Sc", "quadrupole_coupling_size_MHz": 0.354, "highest_NQR_line_MHz": 0.076}, "Zr1": {"Vzz_1e21_V_per_m2": -0.13, "asymmetry": 0.0, "isotope": "91Zr", "quadrupole_coupling_size_MHz": 0.568, "highest_NQR_line_MHz": 0.17}, "Zr2": {"Vzz_1e21_V_per_m2": 0.01}, "Ru1": {"Vzz_1e21_V_per_m2": -0.73, "asymmetry": 0.0, "isotope": "101Ru", "quadrupole_coupling_size_MHz": 8.07, "highest_NQR_line_MHz": 2.42}, "Ru2": {"Vzz_1e21_V_per_m2": 0.96, "asymmetry": 0.0, "isotope": "101Ru", "quadrupole_coupling_size_MHz": 10.6, "highest_NQR_line_MHz": 3.19}}}, "ground_state": {"method": "r²SCAN", "program": "dft", "energy_above_hull_meV_per_atom": 0, "magnetic_order": "none"}, "notes_on_the_results": {"notes": ["At Zr1, Zr2, Ru1 and Ru2, a coarser mesh of k-points may change the gradient by up to a quarter, or by 0.04 × 10²¹ V/m² where it is small.", "At Zr2 the asymmetry comes out as 0.00, and 91Zr's coupling and highest NQR line as 0.054 and 0.016 MHz. Only Vzz is given as a value, and it shows only that the gradient is near zero, since in a metal so small a one may be mostly the k-mesh's noise."]}, "run_times": {"this_property": ["r²SCAN single point with electric field gradients (8 atoms, 2,916 k-points): 14 s on 16 vCPUs (AMD EPYC).", "r²SCAN single point with electric field gradients (8 atoms, 1,372 k-points): 26 s on 4 vCPUs (AMD EPYC).", "Together these used 5.5 vCPU-minutes."]}}